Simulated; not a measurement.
{"formula": "Eu4Bi2O", "space_group": "I4/mmm", "property": "magnetic ground state among collinear orders", "method": {"name": "r²SCAN+rVV10", "program": "dft", "known_error": "On compounds whose moments are Eu's in our tests, it told rightly whether a magnet has a net moment or is an antiferromagnet in 40 of 65, gave a net moment to 25 of the 51 antiferromagnets, and gave moments to all 6 that have no magnetic order. Its competing phases and elements may have used one too. Put on one zero, their energies agreed within 0.13 meV per atom in nine of ten, but about one magnetic run in fifty ended in another state."}, "notes": ["The moments are spins alone, and a site's is that within a sphere whose radius is about 0.4 of its atom's shortest bond.", "A label such as Eu1 counts that element's sites, in the structure's order.", "The values with spin–orbit coupling rest on a further run, with no atom moved and the spins started along c. All the others leave it out.", "The polarisation is averaged over about 0.1 eV.", "r²SCAN can make the volume of a compound of divalent Eu 5% too small."], "caution": "Some of these results are doubtful; see the notes after them.", "structure": {"cell": {"a": 4.887, "c": 16.964}, "sites": [["Eu", "4c", 0, 0.5, 0], ["Eu", "4e", 0, 0, 0.1639], ["Bi", "4e", 0, 0, 0.3603], ["O", "2a", 0, 0, 0]], "relaxed_in": "r²SCAN+rVV10", "starting_structure": "a calculated one from the Materials Project"}, "values": {"magnetic_order": "ferromagnetic", "kind_of_order_is_decided_in_this_method": false, "net_moment_μB_per_formula_unit": 28.0, "magnetisation_T": 1.61, "site_moments_μB": {"Eu1": 6.64, "Eu2": 6.82, "Bi": -0.12, "O": -0.11}, "spin_polarisation_at_fermi_level_percent": 100, "whole_band_gap_of_the_insulating_spin_eV": 1.15, "with_spin_orbit": {"sizes_of_spin_moments_μB": {"Eu": {"from": 6.6, "to": 6.79}}, "net_spin_moment_μB_per_formula_unit": 27.93}, "without_it_on_the_same_k_points": {"sizes_of_spin_moments_μB": {"Eu": {"from": 6.64, "to": 6.82}}, "net_spin_moment_μB_per_formula_unit": 28.0}, "list_of_orders": [{"order": "parallel spins", "energy_meV_per_magnetic_atom": 0}, {"order": "spins opposed in none of the Eu1–Eu1 pairs at 3.46 Å, none of the Eu1–Eu2 pairs at 3.70 Å, all of the Eu2–Eu2 pairs at 4.53 Å, none of the bridged Eu1–Eu1 pairs at 4.89 Å and none of the Eu2–Eu2 pairs at 5.56 Å", "energy_meV_per_magnetic_atom": 2.7}, {"order": "spins opposed in none of the Eu1–Eu1 pairs at 3.46 Å, half of the Eu1–Eu2 pairs at 3.70 Å, all of the Eu2–Eu2 pairs at 4.53 Å, none of the bridged Eu1–Eu1 pairs at 4.89 Å and all of the Eu2–Eu2 pairs at 5.56 Å", "energy_meV_per_magnetic_atom": 19.1}, {"order": "spins opposed in half of the Eu1–Eu1 pairs at 3.46 Å, half of the Eu1–Eu2 pairs at 3.70 Å, half of the Eu2–Eu2 pairs at 4.53 Å, all of the bridged Eu1–Eu1 pairs at 4.89 Å and all of the Eu2–Eu2 pairs at 5.56 Å", "energy_meV_per_magnetic_atom": 39}]}, "ground_state": {"method": "r²SCAN+rVV10", "program": "dft", "energy_above_hull_meV_per_atom": 0}, "notes_on_the_results": {"notes": ["By their coarse meshes of k-points, the list's energies can be several meV off.", "The magnetic order is undecided, since the lowest states are too close to rank with confidence. One of them has opposed spins and no net moment, and the values are for another. The pairs that O bridges at over 140° are Eu–O–Eu at 4.89 Å (180°) and 5.56 Å (180°).", "This is the lowest state found from 12 collinear starts. The list's distances and energies, per Eu, are from rougher runs with fewer k-points, on the structure relaxed from parallel spins. With the full k-points, and relaxed only where that promised a gain, the best other state lies 2.7 meV per Eu higher. The list leaves out further states, from +28 up.", "It is a half-metal, with its gap in the minority spin. r²SCAN puts europium's filled 4f states too high, which often closes a gap, and then makes its magnetic order and spin polarisation unreliable. In that functional the crystal's electrons nearly fill whole bands, so the real one may well be a semiconductor.", "Spin–orbit coupling takes the ground state's density of states at the Fermi level from 0.07 to 0.17 per eV per atom.", "r²SCAN+rVV10 can choose the wrong magnetic order in a metal."]}}